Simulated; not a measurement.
{"formula": "Ca6Au5Ga", "space_group": "Immm", "property": "orbital make-up of the electronic states", "method": {"name": "r²SCAN, with Löwdin's projections of the states", "program": "our DFT code", "known_error": "In our tests on 61 crystals, our DFT code and VASP agreed within 0.05 eV on a centre and 1 point on a share nine times in ten, but another choice of orbitals often changes a share by 10 to 60% of itself, and typically moves a centre by 0.1 eV, or by 0.3 for an early metal's d and 0.7 for a metal's p."}, "notes": ["Our DFT code projects the states on free atoms' orbitals, made orthogonal by Löwdin's method, and our own script averages over energy, so counts and shares are approximate.", "A shell's centre is the mean energy of the middle 80% of its filled states, over all its element's atoms, and its marks are the means around their 10% and 90% points. Its count includes its share of the bonds, so a formally empty shell has one too.", "Energies are from the Fermi level, and states are counted down to −12 eV, or −17 for Ga 4s and Ga 4p. A shell may have gaps between its marks, so its centre is a mean and needn't be a level. Weight in a distant band can pull a mark far out, and the centre too.", "Densities of states are of both spins, and are converged to about 5%, except beside narrow peaks and in dips. Those at the Fermi level are averaged over about 0.1 eV, so beside a steep edge they take in its tail.", "The rest of the states lies in shells that aren't named, such as most elements' outer s, or in no orbital, as between the atoms. Most metals' empty p shells aren't projected on, so their neighbours' counts and shares take in part of that weight.", "The empty d shell of Ca is projected on for the shares, and not for the counts.", "The d shell of Ca is wide enough to take in part of the neighbours' states, so its weight at the Fermi level can be too high.", "These states are calculated without spin–orbit coupling, which would split Au 5d."], "values": {"filled_shells": {"Au 5d": {"electrons_per_atom": 9.8, "centre_eV": -4.66, "lower_mark_eV": -5.2, "upper_mark_eV": -4.1}, "Ga 4s": {"electrons_per_atom": 1.7, "centre_eV": -5.78, "lower_mark_eV": -7.0, "upper_mark_eV": -3.0}, "Ga 4p": {"electrons_per_atom": 3.2, "centre_eV": -1.3, "lower_mark_eV": -4.4, "upper_mark_eV": -0.3}}, "states_at_the_fermi_level_per_eV_per_atom": 0.57, "mean_states_per_eV_per_atom_in_ranges_from_the_fermi_level": {"−1.5 to 0 eV": 0.39, "−0.3 to 0 eV": 0.58, "0 to 0.3 eV": 0.56, "0 to 1.5 eV": 0.49}, "shares_at_the_fermi_level_percent": {"Ca 3d": 44, "Ga 4p": 12, "Au 5d": 4, "Ga 4s": 1, "the rest": 39}, "states_at_the_fermi_level_per_eV_per_atom_of_its_element": {"Ca 3d": 0.5, "Au 5d": 0.051, "Ga 4s": 0.043, "Ga 4p": 0.82}}, "structure": {"cell": {"a": 5.095, "b": 7.231, "c": 15.357}, "sites": [["Ca", "4g", 0, 0.2482, 0], ["Ca", "8l", 0, 0.2503, 0.3321], ["Au", "2b", 0, 0.5, 0.5], ["Au", "4i", 0, 0, 0.1667], ["Au", "4j", 0.5, 0, 0.3376], ["Ga", "2c", 0.5, 0.5, 0]], "relaxed_in": "r²SCAN", "starting_structure": "a calculated one from the Alexandria database"}, "ground_state": {"method": "r²SCAN", "program": "our DFT code", "energy_above_hull_meV_per_atom": 46, "magnetic_order": "none"}, "notes_on_the_results": {"notes": ["Within 1.5 eV of the Fermi level the density of states, per eV and atom and averaged over about 0.1 eV, is highest (0.59) at +0.35 eV. Within 1.5 eV of the Fermi level it is lowest (0.16) at the lower end of that range.", "The remaining notes are on the crystal's structure and ground state.", "The crystal's relaxation began in space group C2/m with 12 atoms in the primitive cell, and ended within 0.03 Å of the higher symmetry of space group Immm."]}, "run_times": {"this_property": ["Our DFT code, r²SCAN single point with density of states, 2 runs (12 atoms, 288 k-points, 1,400-point k-mesh for the density of states): 60 to 66 s each on 16 vCPUs (AMD EPYC).", "Of these, the runs added for the analysis of the shells (methods run: r²SCAN) used 18 vCPU-minutes.", "Of these, the runs added for the analysis of the Fermi level (methods run: r²SCAN) used 16 vCPU-minutes.", "A calculation may also rest on runs that weren't added for it."]}}